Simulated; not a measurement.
{"formula": "CsGdCdO3", "space_group": "Cmcm", "property": "band gap", "method": {"name": "HSE06, without phonons or spin–orbit coupling", "program": "dft", "known_error": "In our tests on 31 oxides and halides of Zn, Cd, Ga, In, Ge, Sn or Sb, HSE06's gap was nearly always narrower than the measured one, by 0.55 eV on average."}, "notes": ["Whether the gap is direct is judged in the zone of the magnetic cell, which is twice as large as the crystal's primitive cell and folds its bands.", "HSE06 with spin–orbit coupling isn't set up here for magnets.", "The remaining notes are on the crystal's structure and ground state.", "r²SCAN can choose the wrong magnetic order, or give one to a crystal that really has none."], "values": {"band_gap_eV": 3.52, "gap_type": "indirect", "least_direct_gap_eV": 3.72, "band_gap_with_spin_orbit_eV": null}, "structure": {"cell": {"a": 3.69, "b": 14.378, "c": 9.363}, "sites": [["Cs", "4c", 0, 0.3049, 0.25], ["Gd", "4a", 0, 0, 0], ["Cd", "4c", 0, 0.5792, 0.25], ["O", "4c", 0, 0.9801, 0.25], ["O", "8f", 0, 0.3995, 0.5295]], "relaxed_in": "r²SCAN", "starting_structure": "a calculated one from the Open Quantum Materials Database"}, "ground_state": {"method": "r²SCAN", "program": "dft", "energy_above_hull_meV_per_atom": 90, "band_gap_eV": 2.56, "magnetic_order": "antiferromagnetic"}, "run_times": {"this_property": ["HSE06 single point with band energies (24 atoms, 20 k-points, bands at 6 k-points, spin-polarised): 88 s on 16 vCPUs (Intel Xeon)."]}}